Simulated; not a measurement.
{"formula": "HgSn3SbP", "space_group": "P2_1/m", "property": "surface energy and work function", "of": {"face": "(1 0 0)", "termination": "Sn, with Hg at 0.54 Å beneath it as cut"}, "method": {"name": "r²SCAN+rVV10 on a slab", "program": "dft", "known_error": "In our r²SCAN tests, work functions were 0.2 eV too low on average and up to 0.7 (37 faces of 16 crystals), and five elements' mean surface energies within 21% of measurement; compounds' are untested."}, "notes": ["The surface stress is rough: in our test on one face of a metal, it went from 0.8 to 1.9 N/m with the mesh and the thickness.", "The cut breaks 13.0 Hg–Sn (3.13 to 3.16 Å) and 4.3 Sn–Sb (3.19 Å) bonds per nm², for the two new faces together.", "The slab is bare and stoichiometric. A learned potential (PET-OMat) chose its cut and starting positions, from which r²SCAN+rVV10 relaxed it. A reconstruction may have been missed, and no other thickness was tried.", "The values leave out spin–orbit coupling."], "values": {"surface_energy_J_per_m2": 0.45, "work_function_eV": 4.04, "tensile_surface_stress_averaged_over_directions_N_per_m": -0.4, "outer_atoms_move_out_from_slab_middle_A": {"Sn": -0.09}}, "structure": {"cell": {"a": 7.206, "b": 4.022, "c": 11.468, "beta": 102.54}, "sites": [["Hg", "2e", 0.1435, 0.25, 0.179], ["Sn", "2e", 0.0674, 0.25, 0.6812], ["Sn", "2e", 0.546, 0.25, 0.6796], ["Sn", "2e", 0.7359, 0.25, 0.0147], ["Sb", "2e", 0.7364, 0.25, 0.4455], ["P", "2e", 0.3799, 0.25, 0.8709]], "relaxed_in": "r²SCAN+rVV10", "starting_structure": "a calculated one from the Alexandria database", "slab": {"atoms": 24, "thickness_A": 14.1, "surface_cell": {"a": 4.02, "b": 11.47, "gamma": 90.0}}}, "ground_state": {"method": "r²SCAN+rVV10", "program": "dft", "energy_above_hull_meV_per_atom": 83, "magnetic_order": "none"}, "notes_on_the_results": {"notes": ["Another cut of this face gives 0.52 J/m²."]}, "run_times": {"this_property": ["The learned potential PET-OMat, first guess at the structure, which DFT may not use (12 atoms): 9 s on 4 vCPUs (AMD EPYC).", "The learned potential PET-OMat, screening and relaxations of candidate slabs, 3 runs (at most 112 atoms): from 51 s (1 face) to 4.6 min (13 faces) on 16 vCPUs (AMD EPYC), summing to 6.4 min.", "r²SCAN+rVV10 relaxation in a fixed cell (12 atoms, 45 k-points, cell with vacuum, 5 steps): 27 s on 4 vCPUs (AMD EPYC).", "r²SCAN+rVV10 single point, 4 runs (12 atoms): from 55 s (112 k-points, cell with vacuum) to 72 s (700 k-points) on 4 vCPUs, summing to 4.2 min.", "r²SCAN+rVV10 relaxation in a fixed cell, 4 runs (24 atoms, cell with vacuum): from 50 s (27 k-points, 7 steps) to 83 s (36 k-points, 8 steps) on 16 vCPUs (AMD EPYC), summing to 4.5 min.", "r²SCAN+rVV10 single point, 4 runs (24 atoms, 70 k-points, cell with vacuum): 22 to 47 s each on 16 vCPUs (AMD EPYC), summing to 2.4 min.", "Together these used 3.9 vCPU-hours.", "These runs were for 5 cuts of its faces together."]}}